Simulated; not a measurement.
{"formula": "MnAl2I2Cl6", "space_group": "C2/m", "property": "relaxed structure and formation energy", "method": {"name": "r²SCAN+U+rVV10 (U = 1.7 eV on Mn)", "program": "dft", "known_error": "On oxides and halides with a U in our tests, it missed measured formation enthalpies by 0.03 eV per atom and volumes by 2% on average. Its competing phases and elements may have used any of our builds. Put on one zero, their energies agreed within 0.13 meV per atom in nine of ten, but about one magnetic run in fifty ended in another state."}, "notes": ["The values with spin–orbit coupling rest on a further run, with no atom moved and the spins started along c. All the others leave it out.", "The hull is built from a list of measured and predicted phases of these elements, in the same method. Most of those were relaxed by a learned potential and then loosely by DFT, which in a few left the potential's cell as it was.", "The energies of the metals with a U, and of O₂, F₂ and Cl₂, each have a shift that is fitted to measured formation enthalpies.", "A label such as Cl1 counts that element's sites, in the structure's order.", "Our list of phases has no other structure of this formula, so none was compared.", "Its gap is called direct or indirect in the zone of the magnetic cell, which is twice as large as the crystal's primitive cell and folds its bands.", "In our tests on five chlorides and bromides, the gap in r²SCAN with a U was up to 1.5 eV too narrow.", "With spin–orbit coupling a gap in r²SCAN+U+rVV10 is usually too narrow, so it needn't be nearer the real one than the gap without.", "r²SCAN+U+rVV10 can choose the wrong magnetic order, or give one to a crystal that really has none."], "caution": "Some of these results are doubtful; see the notes after them.", "structure": {"cell": {"a": 12.309, "b": 8.647, "c": 6.562, "beta": 99.09}, "sites": [["Mn", "2a", 0, 0, 0], ["Al", "4i", 0.1889, 0, 0.6912], ["I", "4i", 0.2, 0, 0.3076], ["Cl", "4i", 0.3533, 0, 0.8386], ["Cl", "8j", 0.0919, 0.1914, 0.7845]], "relaxed_in": "r²SCAN+U+rVV10 (U = 1.7 eV on Mn)", "before_relaxation": {"source": "a calculated one from the Open Quantum Materials Database", "space_group": "C2/m", "cell": {"a": 12.021, "b": 9.791, "c": 6.568, "beta": 92.57}, "sites": [["Mn", "2a", 0, 0, 0], ["Al", "4i", 0.1951, 0, 0.66], ["I", "4i", 0.2007, 0, 0.2717], ["Cl", "4i", 0.3624, 0, 0.771], ["Cl", "8j", 0.0976, 0.1709, 0.7771]]}}, "values": {"formation_energy_eV_per_atom": -1.449, "energy_above_hull_meV_per_atom": 71, "band_gap_eV": 4.02, "gap_is_direct": true, "least_direct_gap_eV": 4.02, "density_g_per_cm3": 2.77, "volume_Å3_per_atom": 31.35, "magnetic_order": "antiferromagnetic", "kind_of_order_is_decided_in_this_method": true, "net_moment_μB_per_formula_unit": 0.0, "formation_energy_with_spin_orbit_eV_per_atom": -1.444, "band_gap_with_spin_orbit_eV": 3.86, "dimensions_of_bonding": 1, "is_polar": false, "nearest_neighbours_Å": {"Al–Cl": 2.1, "Al–I": 2.54, "Mn–Cl": 2.55}, "neighbours": {"Mn": "4 Cl at 2.55 Å and 2 I at 2.93 Å [MnCl₄I₂ octahedron, angles 81 to 99°]", "Al": "3 Cl (1 at 2.10 and 2 at 2.18 Å) and 1 I at 2.54 Å [AlCl₃I tetrahedron, angles 99 to 114°]", "I": "1 Al at 2.54 Å and 1 Mn at 2.93 Å (Al–I–Mn 121°)", "Cl1": "1 Al at 2.10 Å", "Cl2": "1 Al at 2.18 Å and 1 Mn at 2.55 Å (Al–Cl–Mn 89°)"}, "shortest_distances_of_other_pairs_Å": {"Mn–Al": 3.32}, "lowest_mixture_of_other_formulas": [{"formula": "AlCl3", "space_group": "C2/m", "share_of_atoms": 0.727, "formation_energy_eV_per_atom": -1.772, "structure_is_from": "the Materials Project"}, {"formula": "MnI2", "space_group": "P-3m1", "share_of_atoms": 0.273, "formation_energy_eV_per_atom": -0.848, "structure_is_from": "the Materials Project"}], "energy_above_that_mixture_meV_per_atom": 71}, "notes_on_the_results": {"notes": ["DFT reaches this structure both by itself and after a learned potential has taken the relaxation's first steps. No distortion of lower symmetry was looked for, except any that an order of spins or orbitals brings, so the crystal may be unstable against one.", "The lowest orders that were compared lie within 1 meV per magnetic atom of each other, so in this method the crystal would order only below about 10 K, if at all, unless other pairs of spins couple more strongly.", "The crystal's relaxation moved far from the starting structure.", "Through its 2 I and 4 Cl, Mn shares edges with 2 Al, and corners with 2 Al. Through its 1 I and 3 Cl, Al shares an edge with 1 Mn, and a corner with 1 Mn.", "The strongest bonds, judged by their lengths, form chains, and the shortest contact between those is Cl–Cl at 3.63 Å.", "The formation energy is relative to Mn's fitted energy, fcc Al, solid I₂ and Cl₂'s fitted energy.", "Occupations of the d shells' natural orbitals, out of 1 for each spin, with U = 1.7 eV on Mn: Mn, majority 1.00 × 5 and minority 0.10 × 2, 0.02 × 3."]}, "run_times": {"relaxation_and_ground_state": ["The learned potential PET-OMat, first guess at the structure, which DFT may not use (11 atoms): 11 s on 4 vCPUs (AMD EPYC).", "r²SCAN+U+rVV10 single point, 7 runs (11 atoms, spin-polarised): from 15 s (24 k-points, light settings) to 38 s (36 k-points, light settings) on 4 vCPUs (Intel Xeon), summing to 3.2 min.", "r²SCAN+U+rVV10 single point, 11 runs (spin-polarised, light settings): from 7 s (22 atoms, 15 k-points) to 13 s (22 atoms, 3×3×3 k-mesh) on 16 vCPUs (Intel Xeon), summing to 1.8 min.", "r²SCAN+U+rVV10 relaxation, 7 runs (spin-polarised): from 6 s (11 atoms, 30 k-points, 2 steps) to 26 s (11 atoms, 144 k-points, 2 steps) on 16 vCPUs, summing to 2.1 min.", "r²SCAN+U+rVV10 single point with band energies, 3 runs (22 atoms, spin-polarised): from 14 s (12 k-points, bands at 11 k-points) to 48 s (72 k-points, bands at 49 k-points) on 16 vCPUs (Intel Xeon), summing to 92 s.", "r²SCAN+U+rVV10+SOC single point with band energies, 2 runs (22 atoms, 12 k-points): 41 s (with a search for the band edges over many further k-points) and 53 s (bands at 11 k-points) on 16 vCPUs.", "Together these used 2.1 vCPU-hours."]}}